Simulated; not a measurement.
{"formula": "Ca2PtAu", "space_group": "P2_1/m", "property": "optical response and colour of a metal", "method": {"name": "r²SCAN", "program": "dft", "known_error": "In our tests on 21 metals, its reflectance near 633 nm missed the measured one by 4 percentage points in the median, but by 19 to 28 in copper, TiN and AuAl₂, and in an earlier test by 38 in VN."}, "notes": ["The spectrum is that of independent particles, without local fields or spin–orbit coupling. The free electrons' damping isn't calculated, but taken as 0.1 eV. The transitions between bands are smeared by 0.1 eV, and their lifetimes, which would smooth peaks and dips, are left out.", "A reflectance is a flat surface's at normal incidence, and the colour is that of its mirror reflection in daylight. They and ε are means over polarisations. The film is free-standing and has that mean ε, and the sunlight is AM1.5G. The sphere is far smaller than the wavelength, and a value for a range is a mean over photon energy. The dip is the lowest clear local minimum from 390 to 750 nm, and its place is only rough.", "r²SCAN puts the filled d bands of Au too high, so any transitions from them begin too low, in a true metal by some tenths of an eV.", "The lowest plasmon is taken as the first energy at which ε₁ rises through zero with an ε₂ under 2, or under 5 if that zero is sharp. The strongest peak of energy loss can lie far higher."], "structure": {"cell": {"a": 5.788, "b": 4.438, "c": 7.935, "beta": 110.36}, "sites": [["Ca", "2e", 0.2113, 0.25, 0.4343], ["Ca", "2e", 0.2269, 0.25, 0.9245], ["Pt", "2e", 0.6529, 0.25, 0.2898], ["Au", "2e", 0.666, 0.25, 0.7891]], "relaxed_in": "r²SCAN", "starting_structure": "a calculated one from the Alexandria database"}, "values": {"unscreened_plasma_energy_of_free_electrons_eV": 4.36, "least_unscreened_plasma_energy_over_polarisations_eV": 3.47, "polarisation_of_plasmon_and_onset": "in the direction in which the crystal conducts best", "lowest_plasmon_eV": 1.27, "interband_onset_eV": null, "width_of_clear_window_above_plasmon_eV": 0.0, "reflectance_percent": {"450 nm": 42, "550 nm": 49, "633 nm": 43, "650 nm": 42}, "permittivity_at_633_nm": {"ε1": 4.8, "ε2": 15}, "dip_in_reflectance": {"wavelength_nm": 470, "reflectance_percent": 41}, "interband_ε2": {"0.5 eV": 10, "0.75 eV": 7.8, "1 eV": 12, "1.25 eV": 8.2, "1.5 eV": 9.9, "2 eV": 15, "3 eV": 13, "5 eV": 4.6}, "colour_CIELAB": {"L*": 74, "a*": -4, "b*": 5, "C*": 6}, "sunlight_absorbed_by_an_opaque_piece_percent": 50, "daylight_through_a_10_nm_film_percent": 31, "width_of_hyperbolic_range_eV": 0.0, "absorption_of_a_small_sphere_in_water_um2_per_um3": {"400 to 700 nm": 17, "700 to 1350 nm": 11}, "mean_interband_ε2_from_800_to_2500_nm": 9.4}, "ground_state": {"method": "r²SCAN", "program": "dft", "energy_above_hull_meV_per_atom": 0, "magnetic_order": "none"}, "notes_on_the_results": {"notes": ["The free electrons' plasma energy is 4.36 eV (5.1 along b, 4.3 at 5° from c and 3.5 nearly perpendicular to the bc plane). The plasmon is given for light polarised in the direction in which the crystal conducts best. With the transitions between bands, the lowest plasmon lies at 1.27 eV, where that polarisation's ε₁ rises through zero and ε₂, with the free electrons' part, is 4.2. With such a loss a zero counts only if its width is under a fifth of its energy, and this one's width is 0.16 eV, which depends on the assumed damping.", "Up to 8 eV, the mean ε₂ of the transitions between bands has local peaks of 12 at 1.0 eV and 16 at 2.1 eV. For light polarised in the direction in which the crystal conducts best, the ε₂ of the transitions between bands is already over 1 at 0.3 eV, the lowest energy that is looked at, so no onset is given. It is over 1 at the plasmon, so no clear window, in which it would stay under 1, opens there.", "At 633 nm, by axis, ε is 1.7 + 20i along b, 5.1 + 16i perpendicular to the bc plane and 7.6 + 7.1i along c. Depending on the polarisation, the reflectance runs from 31 to 53%, a contrast of 22 points.", "Between 0.5 and 5 eV, a small sphere of it in water absorbs with its most prominent peak at 4.28 eV, where its cross-section for each volume is 87 μm² per μm³ and ε is −2.7 + 3.7i for the polarisation that absorbs most. The sphere's plasmon needs ε₁ near −3.5 and a small ε₂.", "From 4.74 eV to 7.21 eV, ε₁ is negative for one polarisation and positive for another, and that is the widest of several such stretches. But to count as hyperbolic it has to be larger in size than ε₂ in both, and no such range is 0.05 eV wide. Within that stretch it comes nearest at 5.06 eV, where ε is −1.1 + 4.9i along b and 0.96 + 4.2i at 11° from c."]}, "run_times": {"this_property": ["r²SCAN single point with independent-particle optics (8 atoms, 324 k-points, 143 bands, k·p interpolation between the k-points): 2.7 min on 4 vCPUs (AMD EPYC)."]}}